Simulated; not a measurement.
{"formula": "Na2Sb4O7", "space_group": "C2/c", "property": "point defect", "of": {"defect": "N on O's site", "site": ["O", "8f", 0.2067, 0.3158, 0.0422]}, "method": {"name": "HSE06 supercell at one k-point, with the atoms held where r²SCAN left them after a search in PBEsol, and corrected for its size", "program": "VASP 6.6.1, with our DFT code for the band gap and the permittivities, and pydefect 0.10.1 for the correction", "known_error": "Only two deep acceptors' levels were checked, which were 0.06 and 0.13 eV deeper than measured; it binds localised holes less deeply than our study in r²SCAN, by up to 2 eV in the widest gaps."}, "notes": ["Only the nearest neighbours are listed, so longer bonds may be left out.", "The remaining notes are on the crystal's structure and ground state.", "The gap in r²SCAN is typically 20 to 30% too narrow, by our tests."], "caution": "Some of these results are doubtful; see the notes after them.", "values": {"host_band_gap_eV": 4.04, "stable_charges": [2, 1, 0, -1], "transition_levels": [{"charges": "+2/+1", "above_valence_band_eV": 0.82, "below_conduction_band_eV": 3.22}, {"charges": "+1/0", "above_valence_band_eV": 1.12, "below_conduction_band_eV": 2.92}, {"charges": "0/-1", "above_valence_band_eV": 1.13, "below_conduction_band_eV": 2.91}]}, "structure": {"cell": {"a": 11.259, "b": 16.712, "c": 5.688, "beta": 117}, "sites": [["Na", "8f", 0.0801, 0.0931, 0.0731], ["Sb", "8f", 0.1421, 0.2453, 0.682], ["Sb", "8f", 0.214, 0.4318, 0.2758], ["O", "4e", 0, 0.8044, 0.25], ["O", "8f", 0.1357, 0.1357, 0.4932], ["O", "8f", 0.2067, 0.3158, 0.0422], ["O", "8f", 0.1935, 0.0131, 0.8996]], "relaxed_in": "r²SCAN", "starting_structure": "a measured one from the Crystallography Open Database"}, "ground_state": {"method": "r²SCAN", "program": "our DFT code", "energy_above_hull_meV_per_atom": 0, "magnetic_order": "none"}, "notes_on_the_results": {"notes": ["Charges from +3 to −1 were calculated, in a supercell of 52 atoms whose images lie 10.2 Å apart. There, at one mean-value k-point, away from Γ, VASP relaxed 19 defect structures with PBEsol, and then, with r²SCAN, the best at each charge that the defect held. A relaxation stops, often at its first step in the second functional, once it is predicted to gain under 4 meV more in the first or 8 meV in the second, and that gain is counted. One that runs out of steps may have up to 50 meV left. The size correction (after Kumagai and Oba) uses a static permittivity of 9 to 22 by axis. Of three sites it is on the one that is lowest at a charge of −1, by 0.16 and 0.38 eV in PBEsol. Its other charges were started only there, and on another site its levels may differ. Of the four sites that O has, only three were calculated.", "VASP then ran HSE06 on five of the defect's structures and on the perfect cell, with the atoms held. Those are the states that were stable in r²SCAN or might become so, and the hybrid hasn't tested any other charge. The valence-band top is the perfect cell's highest level, moved by r²SCAN's step from its k-point to the true top, and the gap of 4.0 eV is HSE06's by our DFT code. These values leave out spin–orbit coupling, which hardly changes the ground state's gap.", "As the Fermi level rises through the gap, the defect's charge goes from +2 to +1, then 0, then −1. (+2/+1) lies 0.82 eV above the valence-band top and 3.22 eV below the conduction-band bottom. (+1/0) lies 1.12 eV above the valence-band top and 2.92 eV below the conduction-band bottom. (0/−1) lies 1.13 eV above the valence-band top and 2.91 eV below the conduction-band bottom.", "Counting from the valence-band top, the study from r²SCAN's energies, in the same gap, has (+2/+1) at 0.67 eV; (+1/0) unsettled at 0.72 eV; (0/−1) at 1.42 eV. That study's energy at a charge of 0 isn't plain r²SCAN's, whose self-interaction tends to spread a carrier. The trapped hole's energy is taken from its orbital, as calculated in the same structure without that carrier.", "At a charge of −1, it has 3 Sb at 2.02 to 2.15 Å, where O had 3 Sb at 1.99 to 2.33 Å. At a charge of 0, with one unpaired electron and 64% of the atoms' spin on one N and one Sb, it has 3 Sb at 2.06 to 2.27 Å, where O had 3 Sb at 1.99 to 2.33 Å. At a charge of +1, it has 3 Sb at 1.99 to 2.36 Å, where O had 3 Sb at 1.99 to 2.33 Å, and lies 0.5 Å off the site. At a charge of +2, with one unpaired electron and 66% of the atoms' spin on one N, it has 1 O at 1.34 Å and 1 Sb at 2.11 Å, where O had 3 Sb at 1.99 to 2.33 Å (of which 2 Sb are now 2.85 to 2.88 Å away), and lies 0.7 Å off the site, and one O atom has moved 1.3 Å towards the defect's site.", "With self-interaction taken out, the study in r²SCAN traps a hole 1.42 eV from the valence-band top, at a charge of 0. Methods can differ by half an eV or more on such a carrier, even on one structure.", "At a charge of +3 at least one starting structure didn't settle, or rearranged the whole cell, and is left out.", "The charge 0 is stable by only 0.01 eV, which is within this method's error, so it may not be stable at all. In the study in r²SCAN, the last hole at a charge of +2 and +1 is bound hardly more deeply, if at all, than one that traps itself in the perfect crystal, which gains 0.67 eV with its self-interaction avoided. So it may belong or pass to the host, and those charges may not be stable. HSE06 often makes so wide a gap too narrow, by a few tenths of an eV or, in the widest, by over 2 eV, so levels may lie further from one edge or both than is given, and one just inside the true gap may be missed."]}, "run_times": {"this_property": ["Our DFT code, r²SCAN single point (26 atoms, 24 k-points): 17 s on 4 vCPUs (Intel Xeon).", "Our DFT code, HSE06 single point with band energies (26 atoms, 18 k-points, bands at 3 k-points): 2.5 min on 16 vCPUs (Intel Xeon).", "Our DFT code, r²SCAN single point with band energies (26 atoms, 45 k-points, bands at 4 k-points): 13 s on 16 vCPUs (Intel Xeon).", "Our DFT code, r²SCAN DFPT Γ-point phonons, permittivity and Born charges with their ground state (26 atoms, 24 k-points, further k-points of its own for the field's response): 2.4 min on 16 vCPUs (Intel Xeon).", "pydefect, finite-size charge corrections, 29 runs: 1 to 3 s each on 4 vCPUs, summing to 60 s.", "Its runs, timed or not, include those on the perfect crystal, and the semilocal search for the defect's structures."]}}